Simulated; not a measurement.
{"formula": "Ce2AlTaN5", "space_group": "Cmc2_1", "property": "magnetic ground state among collinear orders", "method": {"name": "r²SCAN", "program": "dft", "known_error": "On compounds of Ce, Yb and the actinides in our tests, it told rightly whether a magnet has a net moment or is an antiferromagnet in 29 of 41, and gave moments to 30 of 43 that have no magnetic order. Its competing phases and elements may have used any of our builds. Put on one zero, their energies agreed within 0.13 meV per atom in nine of ten, but about one magnetic run in fifty ended in another state."}, "notes": ["The moments are spins alone, and a site's is that within a sphere whose radius is about 0.4 of its atom's shortest bond.", "A label such as Ce1 counts that element's sites, in the structure's order.", "The values with spin–orbit coupling rest on a further run, with no atom moved and the spins started along c. All the others leave it out.", "r²SCAN leaves the 4f electron of trivalent Ce at the Fermi level, which can make an insulator a metal. A partly filled 4f shell has several states in r²SCAN, and a calculation can end in one that is up to 0.1 eV per atom above the lowest.", "r²SCAN can give a metal moments that are too large, or that the real one lacks, and can choose the wrong order.", "The moment on Ce is the spin alone, without the orbital moment, which opposes the spin and is usually larger."], "caution": "Some of these results are doubtful; see the notes after them.", "structure": {"cell": {"a": 3.255, "b": 13.488, "c": 10.175}, "sites": [["Ce", "4a", 0, 0.1165, 0], ["Ce", "4a", 0, 0.1321, 0.4155], ["Al", "4a", 0, 0.4887, 0.2266], ["Ta", "4a", 0, 0.2164, 0.6992], ["N", "4a", 0, 0.058, 0.6641], ["N", "4a", 0, 0.2843, 0.0586], ["N", "4a", 0, 0.2972, 0.3337], ["N", "4a", 0, 0.3659, 0.6961], ["N", "4a", 0, 0.497, 0.9135]], "relaxed_in": "r²SCAN", "starting_structure": "a calculated one from the Alexandria database"}, "values": {"magnetic_order": "antiferromagnetic", "kind_of_order_is_decided_in_this_method": false, "net_moment_μB_per_formula_unit": 0.0, "site_moments_μB": {"Ce1": [0.4, -0.4]}, "with_spin_orbit": {"sizes_of_spin_moments_μB": {"Ce": {"from": 0.03, "to": 0.34}}}, "without_it_on_the_same_k_points": {"sizes_of_spin_moments_μB": {"Ce": {"from": 0.03, "to": 0.37}}}, "list_of_orders": [{"order": "spins opposed in half of the Ce1–Ce1 pairs at 3.26 Å, none at 5.97 Å, 3/4 at 6.45 Å and 3/4 at 6.93 Å", "energy_meV_per_magnetic_atom": -4.1}, {"order": "spins opposed in none of the Ce1–Ce1 pairs at 3.26 Å, half at 5.97 Å, half at 6.45 Å and none at 6.93 Å", "energy_meV_per_magnetic_atom": -2.8}, {"order": "spins opposed in none of the Ce1–Ce1 pairs at 3.26 Å, half at 5.97 Å, half at 6.45 Å and all at 6.93 Å", "energy_meV_per_magnetic_atom": -2.3}, {"order": "spins opposed in none of the Ce1–Ce1 pairs at 3.26 Å, none at 5.97 Å, all at 6.45 Å and all at 6.93 Å", "energy_meV_per_magnetic_atom": -0.7}, {"order": "the ground state's order (spins opposed in none of the Ce1–Ce1 pairs at 3.26 Å, all at 5.97 Å, all at 6.45 Å and none at 6.93 Å)", "energy_meV_per_magnetic_atom": 0.0}, {"order": "parallel spins", "energy_meV_per_magnetic_atom": 0}, {"order": "spins opposed in all of the Ce1–Ce1 pairs at 3.26 Å, 3/4 at 5.97 Å, half at 6.45 Å and half at 6.93 Å", "energy_meV_per_magnetic_atom": 7.3}]}, "ground_state": {"method": "r²SCAN", "program": "dft", "energy_above_hull_meV_per_atom": 67}, "notes_on_the_results": {"notes": ["By their coarse meshes of k-points, the list's energies can be several meV off.", "The magnetic order is undecided, since the lowest states are too close to rank with confidence. One of them has a net moment of 0.5 μB per formula unit, and the values are for another. Spins are parallel out to 3.26 Å, and opposed in all of the Ce1–Ce1 pairs at 5.98 Å and in all at 6.44 Å. The spins form alternating (001) layers, 5.1 Å apart.", "This is the lowest state found from 12 collinear starts. The list's distances and energies, per magnetic atom, are from rougher runs with fewer k-points, on the structure to which parallel spins first relaxed. With the two compared states relaxed and with the full k-points, this state lies 0.6 meV per magnetic atom below parallel spins. The order that is lowest in the list ends 0.8 meV per magnetic atom above this one. The list leaves out further states, from +0.8 up. The atoms that count as magnetic here are half of the Ce.", "Parallel spins gain 8.2 meV per magnetic atom by a distortion that changes the crystal's symmetry, to which an opposed order led, and the comparison allows for that. Much of that gain may come from another filling of the f orbitals, and not from the atoms' moves."]}}